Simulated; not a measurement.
{"formula": "NaCdP", "space_group": "Pnma", "property": "effective masses", "method": {"name": "r²SCAN without spin–orbit coupling or phonons, as the bare bands' conductivity masses, averaged over each edge's carriers at 300 K", "program": "Our DFT code and BoltzTraP2 26.3.1", "known_error": "In our tests against HSE06 with spin–orbit coupling, r²SCAN's mean masses were 8% off for the electrons of 12 semiconductors and 13% off for the holes of nine, which were mostly too light."}, "notes": ["A carrier's mass is the harmonic mean over directions.", "The distance to the next band is the least at one k-point, among the states within 0.1 eV of the edge."], "values": {"electron_mass_mₑ": 0.083, "electron_masses_by_direction_mₑ": {"along c": 0.074, "along b": 0.078, "along a": 0.1}, "electron_density_of_states_mass_mₑ": 0.077, "effective_density_of_conduction_states_at_300_K_per_cm3": 5.4e+17, "conduction_bottom_at": "Γ", "distance_to_the_next_conduction_band_eV": 0.42, "hole_mass_mₑ": 0.61, "hole_masses_by_direction_mₑ": {"along b": 0.33, "along c": 1.0, "along a": 1.1}, "hole_density_of_states_mass_mₑ": 1.0, "effective_density_of_valence_states_at_300_K_per_cm3": 2.6e+19, "valence_top_at": "Γ", "distance_to_the_next_valence_band_eV": 0.0}, "structure": {"cell": {"a": 7.385, "b": 4.344, "c": 7.816}, "sites": [["Na", "4c", 0.0175, 0.25, 0.1734], ["Cd", "4c", 0.1535, 0.25, 0.5761], ["P", "4c", 0.2811, 0.25, 0.8919]], "relaxed_in": "r²SCAN", "starting_structure": "a calculated one from the Open Quantum Materials Database"}, "ground_state": {"method": "r²SCAN", "program": "our DFT code", "energy_above_hull_meV_per_atom": 0, "magnetic_order": "none"}, "notes_on_the_results": {"notes": ["The remaining notes are on the crystal's structure and ground state.", "An estimate puts this formula's other structure higher. It rests on a stored DFT result in ABINIT's r²SCAN, shifted by a fit to the scale of our DFT code's r²SCAN. Only the shift depends on a structure that a learned potential relaxed.", "At its size, the gap in r²SCAN is typically 20 to 40% too narrow, by our tests, and can be under half the real one."]}, "run_times": {"this_property": ["Our DFT code, r²SCAN single point with band energies, 2 runs (12 atoms, 90 k-points): 13 s (bands at 1 k-point) and 23 s (bands at 52 k-points) on 4 vCPUs (Intel Xeon).", "Our DFT code, r²SCAN single point with band energies, 5 runs (12 atoms, 90 k-points): from 12 s (bands at 122 k-points) to 21 s (bands at 252 k-points) on 16 vCPUs (Intel Xeon), summing to 79 s.", "BoltzTraP2, band interpolation and Boltzmann transport (12 atoms, 4 bands, 620 irreducible k-points): 15 s on 4 vCPUs (Intel Xeon).", "Together these used 24 vCPU-minutes."]}}